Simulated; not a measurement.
{"formula": "NaAlSiO4", "space_group": "Pca2_1", "property": "point defect", "of": {"defect": "P on Si's site", "site": ["Si", "4a", 0.0312, 0.4412, 0.6224]}, "method": {"name": "HSE06 supercell at one k-point, with the atoms held where r²SCAN left them after a search in PBEsol, and corrected for its size", "program": "VASP 6.6.1, with our DFT code for the band gap and the permittivities, and pydefect 0.10.1 for the correction"}, "notes": ["Only the nearest neighbours are listed, so longer bonds may be left out.", "The remaining notes are on the crystal's structure and ground state.", "The gap in r²SCAN is typically 20 to 30% too narrow, by our tests."], "caution": "Some of these results are doubtful; see the notes after them.", "structure": {"cell": {"a": 10.259, "b": 5.16, "c": 13.999}, "sites": [["Na", "4a", 0.0243, 0.0487, 0], ["Na", "4a", 0.2123, 0.5582, 0.2476], ["Al", "4a", 0.0274, 0.9404, 0.7491], ["Al", "4a", 0.2203, 0.5472, -0.003], ["Si", "4a", 0.0312, 0.4412, 0.6224], ["Si", "4a", 0.2225, 0.0468, 0.3741], ["O", "4a", 0.0024, 0.856, 0.1515], ["O", "4a", -0.0075, 0.6241, 0.7124], ["O", "4a", 0.0575, 0.4882, 0.0296], ["O", "4a", 0.0708, 0.9875, 0.3482], ["O", "4a", 0.1837, 0.483, 0.5975], ["O", "4a", 0.1908, 0.9628, 0.7825], ["O", "4a", 0.2632, 0.8754, 0.4667], ["O", "4a", 0.2444, 0.3517, 0.3979]], "relaxed_in": "r²SCAN", "starting_structure": "a measured one from the Crystallography Open Database"}, "values": {"host_band_gap_eV": 6.52, "stable_charges": null, "transition_levels": [{"charges": "+1/-1", "above_valence_band_eV": null, "below_conduction_band_eV": null}]}, "ground_state": {"method": "r²SCAN", "program": "our DFT code", "energy_above_hull_meV_per_atom": 0, "magnetic_order": "none"}, "notes_on_the_results": {"notes": ["Charges from +1 to −1 were calculated, in a supercell of 112 atoms whose images lie 10.3 Å apart. There, at one mean-value k-point, away from Γ, VASP relaxed 13 defect structures with PBEsol, and then, with r²SCAN, the best at each charge that the defect held. A relaxation stops, often at its first step in the second functional, once it is predicted to gain under 4 meV more in the first or 8 meV in the second, and that gain is counted. One that runs out of steps may have up to 50 meV left. The size correction (after Kumagai and Oba) uses a static permittivity of 4.6 to 5.6 by axis. Of two sites it is on the one that is lowest at a charge of +1, by 0.03 eV in PBEsol. Its other charges were started only there, and on another site its levels may differ.", "VASP then ran HSE06 on three of the defect's structures and on the perfect cell, with the atoms held. Those are the states that were stable in r²SCAN or might become so, and the hybrid hasn't tested any other charge. The valence-band top is the perfect cell's highest level, moved by r²SCAN's step from its k-point to the true top, and the gap of 6.5 eV is HSE06's by our DFT code.", "As the Fermi level rises through the gap, the defect's charge seems to go from +1 to −1. (+1/−1) isn't settled: at a charge of 0, the study in r²SCAN, with self-interaction taken out, traps its electron, and the hybrid binds it less than that study does, and by under 0.6 eV if at all, on a structure from that study. Whatever that state's energy, the charges +1 and −1 cross 5.90 eV above the valence-band top and 0.62 eV below the conduction-band bottom, so the donor level is at least that deep. The charge of −1 may not be stable at all, since the state at a charge of 0 may lie lower.", "Counting from the valence-band top, the study from r²SCAN's energies, in the same gap, has (+1/0) at 5.04 eV. That study's energy at a charge of 0 isn't plain r²SCAN's, whose self-interaction tends to spread a carrier. The trapped electron's energy is taken from its orbital, as calculated in the same structure without that carrier. Not all of that study's levels are settled.", "At a charge of +1, it has 4 O at 1.54 Å, where Si had 4 O at 1.62 Å. At a charge of −1, it has 4 O at 1.65 to 1.86 Å, where Si had 4 O at 1.62 Å, and lies 0.3 Å off the site, and one O atom has moved 1.0 Å off its site.", "With self-interaction taken out, the study in r²SCAN traps an electron 1.48 eV from the conduction-band bottom, at a charge of 0. Methods can differ by half an eV or more on such a carrier, even on one structure.", "These further numbers aren't settled. A state at a charge of 0 isn't counted, since a carrier is bound less than in r²SCAN with its self-interaction taken out. If it is counted, then by HSE06's own states, at +1, 0 and −1, the metastable (+1/0) lies 0.07 eV below the conduction-band bottom.", "No starting structure put a second electron into the first one's distortion, so a state with two may lie lower than any here, which would deepen its level or add one.", "HSE06 often makes so wide a gap too narrow, by a few tenths of an eV or, in the widest, by over 2 eV, so levels may lie further from one edge or both than is given, and one just inside the true gap may be missed."], "on_the_method": {"known_error": "Twenty donors' levels were 0.13 eV from measured ones on average, but the eight deeper than 0.1 eV were 0.3 off and the worst 1.2."}}, "run_times": {"this_property": ["Our DFT code, r²SCAN single point (56 atoms, 16 k-points): 35 s on 4 vCPUs (AMD EPYC).", "Our DFT code, HSE06 single point (56 atoms, 8 k-points): 2.1 min on 32 vCPUs (AMD EPYC).", "Our DFT code, r²SCAN single point with band energies (56 atoms, 32 k-points, bands at 4 k-points): 24 s on 16 vCPUs (AMD EPYC).", "Our DFT code, r²SCAN DFPT Γ-point phonons, permittivity and Born charges with their ground state (56 atoms, 16 k-points, further k-points of its own for the field's response): 3.6 min on 16 vCPUs (AMD EPYC).", "pydefect, finite-size charge corrections, 17 runs: 2 to 4 s each on 4 vCPUs, summing to 50 s.", "Its runs, timed or not, include those on the perfect crystal, and the semilocal search for the defect's structures."]}}